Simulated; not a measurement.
{"formula": "SrCaZnSbAs", "space_group": "Cmc2_1", "property": "band gap", "method": {"name": "HSE06, without phonons or spin–orbit coupling, but for the values that name the coupling", "program": "dft", "known_error": "In our tests on 27 semiconductors to which it gave under 1 eV, HSE06 missed the measured gap by 0.2 eV on average."}, "notes": ["The change that spin–orbit coupling makes to the gap is from HSE06 made self-consistent with it.", "In our tests on 16 gaps under 4 eV, HSE06 with the coupling was 0.2 eV narrower than measured on average, and it can be 1 eV narrower in an ionic crystal.", "Coordinates of k are in the reciprocal axes of the conventional cell."], "values": {"band_gap_eV": 0.98, "gap_type": "indirect", "valence_top_at": "Γ", "conduction_bottom_at": "zone-boundary point k = (0, 1, 0)", "least_direct_gap_eV": 1.02, "least_direct_gap_at": "Γ", "band_gap_with_spin_orbit_eV": 0.87, "least_direct_gap_with_spin_orbit_eV": 0.92}, "structure": {"cell": {"a": 4.392, "b": 16.537, "c": 7.512}, "sites": [["Sr", "4a", 0, 0.2175, 0], ["Ca", "4a", 0, 0.0285, 0.3551], ["Zn", "4a", 0, 0.4101, 0.1962], ["Sb", "4a", 0, 0.4305, 0.5681], ["As", "4a", 0, 0.1596, 0.609]], "relaxed_in": "r²SCAN+rVV10", "starting_structure": "a calculated one from the Open Quantum Materials Database"}, "ground_state": {"method": "r²SCAN+rVV10", "program": "dft", "energy_above_hull_meV_per_atom": 21, "band_gap_eV": 0.69, "band_gap_with_spin_orbit_eV": 0.61, "magnetic_order": "none"}, "run_times": {"this_property": ["HSE06 single point with band energies (10 atoms, 72 k-points, bands at 2 k-points): 32 s on 16 vCPUs (AMD EPYC).", "HSE06 single point (10 atoms, 36 k-points): 17 s on 16 vCPUs (AMD EPYC).", "HSE06+SOC single point (10 atoms, 36 k-points): 86 s on 16 vCPUs (AMD EPYC).", "Together these used 36 vCPU-minutes."]}}